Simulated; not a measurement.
{"formula": "Cs2(OH)F", "space_group": "P2_1/m", "property": "refractive index and optical absorption", "method": {"name": "r²SCAN by independent particles, moved to HSE06's gap, without excitons, local fields, phonons or spin–orbit coupling", "program": "dft", "known_error": "In our tests on 54 crystals with direct gaps over 1.2 eV, it missed the refractive index measured below the gap by 3% on average, while Abbe numbers were about a quarter too high, and absorption near the edge was often only half the measured."}, "notes": ["The remaining notes are on the crystal's structure and ground state.", "The gap in r²SCAN is typically 20 to 30% too narrow, by our tests."], "structure": {"cell": {"a": 6.242, "b": 4.409, "c": 8.566, "beta": 97.91}, "sites": [["Cs", "2e", 0.2321, 0.25, 0.4075], ["Cs", "2e", 0.2272, 0.25, 0.8974], ["O", "2e", 0.763, 0.25, 0.8478], ["H", "2e", 0.6227, 0.25, 0.7856], ["F", "2e", 0.7295, 0.25, 0.3556]], "relaxed_in": "r²SCAN", "starting_structure": "a calculated one from the Open Quantum Materials Database"}, "values": {"refractive_index_at_long_wavelengths": 1.56, "electronic_permittivity": 2.43, "refractive_index_at_589_nm": 1.57, "birefringence_at_long_wavelengths": 0.008, "birefringence_at_589_nm": 0.007, "abbe_number": 58, "onset_of_direct_absorption_at_1_per_μm_eV": 5.7, "onset_above_band_gap_eV": 0.25, "onset_of_direct_absorption_at_10_per_μm_eV": 6.88, "direct_absorption_at_589_nm_per_μm": 0, "efficiency_of_an_ideal_solar_cell_0.5_μm_thick_by_direct_absorption_percent": 0.0}, "ground_state": {"method": "r²SCAN", "program": "dft", "energy_above_hull_meV_per_atom": 35, "magnetic_order": "none"}, "notes_on_the_results": {"notes": ["Every transition is moved up by 0.98 eV, which makes the least direct gap 5.54 eV, as in HSE06. The band gap in HSE06 is 5.45 eV, and without phonons nothing is absorbed between the two.", "The transition across r²SCAN's least direct gap, at Γ, is forbidden or nearly so: its Kane energy 2|p|²/m is under 0.01 eV. The first transition at that point whose mean Kane energy is 1 eV or more lies 0.11 eV higher.", "Some polarisation reaches 1 per μm at 5.66 eV, and at 6.23 eV all of them do, a spread of 0.57 eV. The first polarisation lies along b and the last at 35° from a, 90° apart.", "Up to 13 eV, the mean ε₂, smoothed by 0.1 eV, has peaks of 1.2 at 8.4 eV, 1.6 at 9.7 eV and 2.0 at 10.8 eV.", "The onsets share the error of HSE06's gap. In our tests on crystals other than halides to which it gave 4 to 6 eV, HSE06 missed 14 measured band gaps by 0.4 eV on average, nearly always too narrow, and 28 edges of absorption by as much, either way."]}, "run_times": {"this_property": ["HSE06 single point with band energies (10 atoms, 30 k-points, bands at 7 k-points): 10 s on 16 vCPUs (Intel Xeon).", "r²SCAN single point with independent-particle optics (10 atoms, 80 k-points, 76 bands, k·p interpolation between the k-points): 47 s on 4 vCPUs (Intel Xeon).", "r²SCAN single point with independent-particle optics (10 atoms, 80 k-points, 1 k-point for the optics, 26 empty bands): 21 s on 4 vCPUs (Intel Xeon).", "Together these used 7.2 vCPU-minutes."]}}